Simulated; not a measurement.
{"formula": "Gd2SBr2", "space_group": "R-3m", "property": "magnetic ordering temperature, exchange couplings and magnons", "method": {"name": "r²SCAN linear response, with a classical Monte Carlo", "program": "The DFT code and UppASD 6.0.2"}, "notes": ["The spins are turned slightly, with all the electrons free to relax, and the energy is mapped on E = −Σ J e·e over pairs of unit vectors, so a positive J favours parallel spins.", "The Curie–Weiss temperature is much rougher than an ordering temperature, and can have the wrong sign where couplings compete.", "A coupling's neighbours are the number of such pairs that an atom of its first site has, on average.", "The remaining notes are on the crystal's structure and ground state.", "Without a U, r²SCAN+rVV10 can turn an insulating oxide or halide with moments into a metal."], "caution": "Some of these results are doubtful; see the notes after them.", "values": {"neel_temperature_K": 66, "mean_field_temperature_K": 124, "curie_weiss_temperature_K": -154, "model_keeps_the_order": true, "magnon_bandwidth_meV": 15, "mean_spins_with_what_they_induce_μB": {"Gd": 7.15}, "chief_couplings": [{"pair": "Gd–Gd", "distance_Å": 3.73, "neighbours": 3, "spins": "33% opposed", "J_meV": -2.93}, {"pair": "Gd–Gd", "distance_Å": 3.98, "neighbours": 6, "spins": "67% opposed", "J_meV": -4.1}, {"pair": "Gd–Gd", "distance_Å": 5.46, "neighbours": 3, "spins": "opposed", "J_meV": -6.51}, {"pair": "Gd–Gd", "distance_Å": 6.76, "neighbours": 4, "spins": "parallel", "J_meV": 1.64}, {"pair": "Gd–Gd", "distance_Å": 6.76, "neighbours": 2, "spins": "opposed", "J_meV": 0.87}, {"pair": "Gd–Gd", "distance_Å": 6.76, "neighbours": 1, "spins": "opposed", "J_meV": 0.0}, {"pair": "Gd–Gd", "distance_Å": 6.9, "neighbours": 6, "spins": "67% opposed", "J_meV": 1.46}, {"pair": "Gd–Gd", "distance_Å": 8.8, "neighbours": 6, "spins": "33% opposed", "J_meV": 1.15}]}, "structure": {"cell": {"a": 3.983, "c": 29.143}, "sites": [["Gd", "6c", 0, 0, 0.3838], ["S", "3a", 0, 0, 0], ["Br", "6c", 0, 0, 0.2199]], "relaxed_in": "r²SCAN+rVV10", "starting_structure": "a calculated one from the Alexandria database"}, "ground_state": {"method": "r²SCAN+rVV10", "program": "dft", "energy_above_hull_meV_per_atom": 0, "magnetic_order": "antiferromagnetic"}, "notes_on_the_results": {"notes": ["An oxide or a halide without a gap is often a false metal, whose couplings can be far from the real crystal's.", "In this calculation it is a metal.", "All of one atom's couplings add up to: Gd +34.8 meV. In such a sum each counts as positive where it favours this order. The model fades them out between 12 and 24 Å, and each sum is of the faded ones, though the chief couplings are given whole. Pairs that the crystal's symmetry relates have different couplings in this order, which no Heisenberg model on a rigid lattice would give. One cause may be that the order strains the cell, so that the pairs' lengths differ from those listed by up to 0.07 Å. The couplings are therefore averaged for all but the magnons, and then add up to: Gd +32.1 meV. In the model, parallel spins lie 36 meV per spin above this order, with the structure held.", "In the model this order is stable against every small turn, so no spiral, canting or other order lies lower. But the DFT code, with all the couplings that its k-mesh gives and none faded out, warned that the order is unstable. So it is doubtful that the order holds, though the model keeps it.", "In one direction its order has next to no stiffness, since its layers or chains are hardly coupled or since couplings cancel, and a lone layer or chain of such spins never quite orders. So the Monte Carlo's figure is only an estimate: the temperature at which the order spreads across the finite sample that was simulated, or across one of its layers. Whether and where the real crystal orders would depend on its anisotropy and on quantum fluctuations, which are left out. Couplings that oppose this order cancel 50% of those that favour it. The Monte Carlo's figure is sensitive to errors in that share.", "The magnons are from linear spin-wave theory without anisotropy, and long waves travel at 9.5 km/s in the fastest direction. The long waves' speed in the slowest direction couldn't be settled. But the long waves depend too much on distant couplings for that to be given as a value. The higher magnons would be broadened by the electrons' spin flips.", "The response is on a k-mesh of 378 points, with a smearing of 0.1 eV.", "A metal's distant couplings converge slowly. In our test on 142 metals of up to 16 atoms, by the force theorem, a k-mesh 1.5 times as fine, with the couplings faded out by 36 Å, changed the mean-field temperature by a median 1%. It changed those stiffnesses and magnon speeds that we would give as values by a median 3%, and one in ten by over 14%, and it reversed the order's stability against small turns in 9 of the metals.", "The remaining notes are on the crystal's structure and ground state.", "In its magnetic order, a distortion strains the crystal by up to 0.8% and shifts atoms by up to 0.01 Å, which is averaged out in the structure that is given.", "r²SCAN+rVV10 can choose the wrong magnetic order in a metal."]}, "run_times": {"this_property": ["r²SCAN single point (10 atoms, 60 k-points, spin-polarised, light settings): 23 s on 4 vCPUs (Intel Xeon).", "r²SCAN single point with exchange couplings (10 atoms, 378 k-points, spin-polarised): 15 min on 16 vCPUs (Intel Xeon).", "UppASD, classical Heisenberg Monte Carlo temperature scan with the model's ground state and spin waves (4 spins and 1,748 couplings per cell, supercells of some thousands of spins): 8.4 min on 2 vCPUs (AMD EPYC).", "Together these used 4.4 vCPU-hours."]}}